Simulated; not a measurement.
{"formula": "NiTeO3", "space_group": "Pnma", "property": "effective masses", "method": {"name": "r²SCAN+U without spin–orbit coupling or phonons, as the bare bands' conductivity masses, averaged over each edge's carriers at 300 K", "program": "The DFT code and BoltzTraP2 26.3.1", "known_error": "We have no test on magnets, whose masses depend strongly on the functional and the U."}, "notes": ["A carrier's mass is the harmonic mean over directions.", "The distance to the next band is the least at one k-point, among the states within 0.1 eV of the edge.", "Spin–orbit coupling on its heavy atoms can change the masses markedly.", "The moments are held in their order, which a real crystal may have lost at 300 K. Another order, even of nearly the same energy, can halve or double a heavy mass.", "These masses can depend strongly on the U, and with the same U two codes differed by a quarter in one of our tests. Real carriers in such a crystal may hop as small polarons, which are left out.", "Coordinates of k are in the reciprocal axes of the conventional cell.", "The remaining notes are on the crystal's structure and ground state.", "In our tests on oxides of divalent Mn or Ni, the gap in r²SCAN with a U was mostly too narrow, by up to 1.8 eV.", "r²SCAN+U can choose the wrong magnetic order, or give one to a crystal that really has none."], "caution": "The crystal's structure or ground state is in some doubt; see the notes after the results.", "values": {"electron_mass_mₑ": 2.6, "electron_masses_by_direction_mₑ": {"along b": 2.1, "along a": 2.9, "along c": 3.1}, "electron_density_of_states_mass_mₑ": 5.1, "effective_density_of_conduction_states_at_300_K_per_cm3": 2.9e+20, "conduction_bottom_at": "near k = (0.14, 0.5, 0.5)", "distance_to_the_next_conduction_band_of_its_spin_eV": 0.0, "hole_mass_mₑ": 2.3, "hole_masses_by_direction_mₑ": {"along a": 1.4, "along b": 3.4, "along c": 3.5}, "hole_density_of_states_mass_mₑ": 3.4, "effective_density_of_valence_states_at_300_K_per_cm3": 1.6e+20, "valence_top_at": "near k = (0, 0.11, 0.17)", "distance_to_the_next_valence_band_of_its_spin_eV": 0.13}, "structure": {"cell": {"a": 5.977, "b": 7.512, "c": 5.231}, "sites": [["Ni", "4a", 0, 0, 0], ["Te", "4c", 0.0146, 0.25, 0.4847], ["O", "4c", 0.4468, 0.25, 0.6587], ["O", "8d", 0.1805, 0.5634, 0.6413]], "relaxed_in": "r²SCAN+U (U = 2.4 eV on Ni)", "starting_structure": "a calculated one from the Materials Project"}, "ground_state": {"method": "r²SCAN+U", "program": "dft", "energy_above_hull_meV_per_atom": 44, "magnetic_order": "antiferromagnetic"}, "notes_on_the_results": {"notes": ["The valence band comes within 0.02 eV of its top at a point near k = (0, 0.08, 0.17) too.", "The remaining notes are on the crystal's structure and ground state.", "Learned potentials relaxed some other structures of this formula and put them higher, and DFT didn't calculate them, so one may still be lower."]}, "run_times": {"this_property": ["r²SCAN+U single point with band energies, 6 runs (20 atoms, 160 k-points, spin-polarised): from 19 s (bands at 1 k-point) to 59 s (bands at 320 k-points) on 16 vCPUs (AMD EPYC), summing to 3.8 min.", "BoltzTraP2, band interpolation and Boltzmann transport (20 atoms, 14 bands, 592 irreducible k-points): 8 s on 4 vCPUs (AMD EPYC).", "Together these used 61 vCPU-minutes."]}}